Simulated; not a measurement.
{"formula": "RbPSe6", "space_group": "Pca2_1", "property": "relaxed structure and ground state", "method": {"name": "PBE", "program": "VASP 6.6.1", "in_general": "The crystal is relaxed with density functional theory in VASP, a plane-wave PAW code, using PBE, a GGA functional, with spin. DFT starts from a learned potential's guess (PET-MAD or PET-OMat) where that lies near the starting structure, and from the starting structure too where the guess goes far. A few collinear magnetic orders are tried wherever a moment survives, and the relaxation keeps the starting symmetry unless such an order lowers it. All this is at 0 K, for perfectly ordered crystals, without zero-point energy, spin–orbit coupling, a Hubbard U or long-range dispersion forces. VASP gives the energies, forces and stresses, and our own optimiser moves the atoms and the cell, with the stress corrected for the finite cutoff."}, "values": {"volume_Å3_per_atom": 32.22, "density_g_per_cm3": 3.8, "formation_energy_eV_per_atom": -0.354, "band_gap_eV": 1.87, "least_direct_gap_eV": 1.87, "magnetic_order": "none"}, "structure": {"cell": {"a": 12.439, "b": 7.068, "c": 11.728}, "sites": [["Rb", "4a", 0.1256, 0.1849, 0], ["P", "4a", 0.1701, 0.7933, 0.3195], ["Se", "4a", 0.0932, 0.6914, 0.1483], ["Se", "4a", 0.0913, 0.2652, 0.6894], ["Se", "4a", 0.1243, 0.0857, 0.3514], ["Se", "4a", 0.1302, 0.9508, 0.612], ["Se", "4a", 0.1463, 0.5913, 0.4578], ["Se", "4a", 0.1507, 0.7592, 0.7816]], "relaxed_in": "PBE", "starting_structure": "a measured one from the Crystallography Open Database", "before_relaxation": {"space_group": "Pca2_1", "cell": {"a": 11.776, "b": 6.858, "c": 11.46}, "sites": [["Rb", "4a", 0.1322, 0.19, 0], ["P", "4a", 0.166, 0.7753, 0.3067], ["Se", "4a", 0.0851, 0.679, 0.1334], ["Se", "4a", 0.103, 0.256, 0.6888], ["Se", "4a", 0.126, 0.0779, 0.3351], ["Se", "4a", 0.1291, 0.9362, 0.6114], ["Se", "4a", 0.1344, 0.5654, 0.4426], ["Se", "4a", 0.1461, 0.7378, 0.7781]]}}, "measured": ["Measured at an unlisted temperature: a = 11.776 Å, b = 6.858 Å and c = 11.460 Å (Chung et al., Inorganic Chemistry, 2004; COD 4310931). The relaxed volume is 11.4% larger. In the measured cell, the relaxed fractional coordinates put every atom within 0.25 Å of its measured place."], "notes_on_the_results": {"notes": ["Relaxed RbPSe₆: space group Pca2_1, 32 atoms in the primitive cell, 32.22 Å³ per atom, 3.80 g/cm³", "Neighbours: Rb has 12 Se at 3.57 to 4.20 Å [4 more Se at 4.73 to 4.84 Å]. P has 4 Se (2 at 2.18, 1 at 2.29 and 1 at 2.34 Å). Se1 has 1 P at 2.34 Å, 1 Se at 2.36 Å (P–Se–Se 101°) and 2 Rb at 3.92 and 4.00 Å. Se2 has 2 Se at 2.36 and 2.45 Å (104° apart) and 2 Rb at 3.71 and 4.20 Å. Se3 has 1 P at 2.18 Å and 3 Rb (1 at 3.63, 1 at 4.05 and 1 at 4.18 Å). Se4 has 2 Se at 2.42 and 2.45 Å (103° apart) and 2 Rb at 3.57 and 3.70 Å. Se5 has 1 P at 2.18 Å and 2 Rb at 3.77 and 4.07 Å. Se6 has 1 P at 2.29 Å, 1 Se at 2.42 Å (P–Se–Se 102°) and 1 Rb at 3.96 Å. The shortest Rb–P distance is 4.25 Å.", "Formation energy: −0.354 eV per atom, from bcc Rb (space group Im-3m), black P (space group Cmce; measured enthalpies usually start from red P or else from white P, which lies higher) and trigonal Se (space group P3_121).", "Magnetism: no moments survive from a start with parallel spins.", "Band gap (PBE): 1.87 eV, direct, at a point near k = (0.39, 0.09, 0). Here k is in the reciprocal axes of the conventional cell."]}, "run_times": {"this_calculation": ["The learned potential PET-MAD, first guess at the structure, which DFT may not use (32 atoms): 13 s on 4 vCPUs (AMD EPYC).", "VASP, PBE single point (32 atoms, 8 k-points, spin-polarised, light settings): 83 s on 32 vCPUs (Intel Xeon).", "The learned potential PET-OMat, finite-difference Hessian to precondition DFT's relaxation, 2 runs (32 atoms): 12 s each on 4 vCPUs (AMD EPYC).", "VASP, PBE relaxation, 2 runs (32 atoms): 6.8 min (8 k-points, 7 steps) and 8.3 min (24 k-points, 3 steps) on 32 vCPUs (Intel Xeon).", "VASP, PBE single point with band energies (32 atoms, 8 k-points, bands at 143 k-points): 11 min on 32 vCPUs (Intel Xeon).", "Together these used 15 vCPU-hours."]}}